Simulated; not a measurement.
{"formula": "CaCF", "space_group": "C2/m", "property": "Bader charges", "method": {"name": "r²SCAN, with Bader's analysis of the density", "program": "our DFT code", "known_error": "In our tests on over 100 crystals, our DFT code's and VASP's mean charges of an element differed by 0.01 e in the median, and by about 0.3 e at most, in perchlorates, where our DFT code's match a calculation with all the electrons."}, "notes": ["A Bader charge is not an oxidation state: in a salt it's usually smaller, and in an alloy it also counts how the atoms share the space.", "Our own script averages the atoms' charges, and gives any maximum of the density on a bond between two like atoms of a non-metal or metalloid to those atoms.", "The remaining notes are on the crystal's structure and ground state.", "The gap in r²SCAN is typically 20 to 30% too narrow, by our tests."], "values": {"mean_charges_e": {"Ca": 1.63, "C": -0.78, "F": -0.86}, "mean_basin_volumes_Å3": {"Ca": 12.2, "C": 17.2, "F": 14.9}}, "structure": {"cell": {"a": 6.716, "b": 3.851, "c": 6.878, "beta": 95.93}, "sites": [["Ca", "4i", 0.1462, 0, 0.2696], ["C", "4i", 0.448, 0, 0.07], ["F", "4i", 0.179, 0, 0.6126]], "relaxed_in": "r²SCAN", "starting_structure": "a calculated one from the Alexandria database"}, "ground_state": {"method": "r²SCAN", "program": "our DFT code", "energy_above_hull_meV_per_atom": 63, "magnetic_order": "none"}, "run_times": {"this_property": ["Our DFT code, r²SCAN single point with Bader charges (6 atoms, 500 k-points): 10 s on 4 vCPUs (AMD EPYC)."]}}